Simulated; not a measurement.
{"series": "addition to dangling bonds, as the face changes (reaction: C₂H₄(g) → C₂H₄*; crystal: Si; cover of the other sites: none)", "what_changes": "the face", "about": "These values are gathered from the members' own records, and the series may have further members that aren't given here. A pair of members is compared in the methods that have both. The methods disagree on it if two put it in opposite orders, each by more than any stated margin, and it's otherwise too close to tell if one is within that margin. Signs are counted likewise. A percentage is null where the mean size is within the margin. Agreement between methods doesn't show that they're right.", "quantities": [{"quantity": "the adsorption energy, in eV", "methods_and_checks": ["Plane-wave PAW DFT on slabs in the DFT code, with no zero-point terms. A learned potential proposed the structures, r²SCAN+rVV10 converged them, and any other method is a single point on those. This sort of step missed our check against measurements. Against the measured activation energy of acetylene's sticking on Si(001), with zero-point terms added and the lowest of our mechanisms, r²SCAN+rVV10 was 0.50 eV too low (311% of its size). On the same structures the error was 0.48 eV (302%) in HSE06-D3(BJ), 0.41 eV (255%) in rev-vdW-DF2, 0.01 eV (6%) in RPBE. An apparent activation energy of sticking is only a rough measure of the saddle's energy from the gas. RPBE has no dispersion term, so can put a state that dispersion binds, as it does a large adsorbed molecule, far too high. The methods' agreement is therefore also counted without it."], "members": [{"member": "(001)-2×1 with rebonded SB steps, at two neighbouring rebonded atoms at a step's foot (bare Si and bare Si)", "note": "Its own record lists a doubt.", "r²SCAN+rVV10": -0.85, "HSE06-D3(BJ)": -0.88, "rev-vdW-DF2": -0.71, "RPBE": -0.22}, {"member": "(001)-2×1, at the two atoms of one dimer (bare Si and bare Si)", "r²SCAN+rVV10": -0.86, "HSE06-D3(BJ)": -0.87, "rev-vdW-DF2": -0.74, "RPBE": -0.2}], "agreement": {"margin": 0.03, "all methods but RPBE": {"on_each_member's_sign": {"agree": 2, "disagree": 0}, "on_each_pair's_order": {"agree": 0, "disagree": 0, "too_close_to_tell": 1}}, "all methods": {"on_each_member's_sign": {"agree": 2, "disagree": 0}, "on_each_pair's_order": {"agree": 0, "disagree": 0, "too_close_to_tell": 1}}, "HSE06-D3(BJ) against r²SCAN+rVV10": {"on_each_member's_sign": {"agree": 2, "disagree": 0}, "on_each_pair's_order": {"agree": 0, "disagree": 0, "too_close_to_tell": 1}, "mean_difference": -0.02, "mean_absolute_difference_as_percent_of_the_mean_size": 2.3, "mean_absolute_difference_in_changes_between_members_as_percent_of_their_mean_size": null}, "rev-vdW-DF2 against r²SCAN+rVV10": {"on_each_member's_sign": {"agree": 2, "disagree": 0}, "on_each_pair's_order": {"agree": 0, "disagree": 0, "too_close_to_tell": 1}, "mean_difference": 0.13, "mean_absolute_difference_as_percent_of_the_mean_size": 15.2, "mean_absolute_difference_in_changes_between_members_as_percent_of_their_mean_size": null}, "RPBE against r²SCAN+rVV10": {"on_each_member's_sign": {"agree": 2, "disagree": 0}, "on_each_pair's_order": {"agree": 0, "disagree": 0, "too_close_to_tell": 1}, "mean_difference": 0.645, "mean_absolute_difference_as_percent_of_the_mean_size": 75.4, "mean_absolute_difference_in_changes_between_members_as_percent_of_their_mean_size": null}}}, {"quantity": "the reaction energy, in eV", "methods_and_checks": ["Plane-wave PAW DFT on slabs in the DFT code, with no zero-point terms. A learned potential proposed the structures, r²SCAN+rVV10 converged them, and any other method is a single point on those. This sort of step missed our check against measurements. Against the measured activation energy of acetylene's sticking on Si(001), with zero-point terms added and the lowest of our mechanisms, r²SCAN+rVV10 was 0.50 eV too low (311% of its size). On the same structures the error was 0.48 eV (302%) in HSE06-D3(BJ), 0.41 eV (255%) in rev-vdW-DF2, 0.01 eV (6%) in RPBE. An apparent activation energy of sticking is only a rough measure of the saddle's energy from the gas. RPBE has no dispersion term, so can put a state that dispersion binds, as it does a large adsorbed molecule, far too high. The methods' agreement is therefore also counted without it."], "members": [{"member": "(001)-2×1 with rebonded SB steps, at two neighbouring rebonded atoms at a step's foot (bare Si and bare Si)", "note": "Its own record lists a doubt.", "r²SCAN+rVV10": -2.62, "HSE06-D3(BJ)": -2.6, "rev-vdW-DF2": -2.27, "RPBE": -1.79}, {"member": "(001)-2×1, at the two atoms of one dimer (bare Si and bare Si)", "r²SCAN+rVV10": -2.34, "HSE06-D3(BJ)": -2.36, "rev-vdW-DF2": -2.07, "RPBE": -1.59}], "agreement": {"margin": 0.03, "all methods but RPBE": {"on_each_member's_sign": {"agree": 2, "disagree": 0}, "on_each_pair's_order": {"agree": 1, "disagree": 0}}, "all methods": {"on_each_member's_sign": {"agree": 2, "disagree": 0}, "on_each_pair's_order": {"agree": 1, "disagree": 0}}, "HSE06-D3(BJ) against r²SCAN+rVV10": {"on_each_member's_sign": {"agree": 2, "disagree": 0}, "on_each_pair's_order": {"agree": 1, "disagree": 0}, "mean_difference": 0.0, "mean_absolute_difference_as_percent_of_the_mean_size": 0.8, "mean_absolute_difference_in_changes_between_members_as_percent_of_their_mean_size": 14.3}, "rev-vdW-DF2 against r²SCAN+rVV10": {"on_each_member's_sign": {"agree": 2, "disagree": 0}, "on_each_pair's_order": {"agree": 1, "disagree": 0}, "mean_difference": 0.31, "mean_absolute_difference_as_percent_of_the_mean_size": 12.5, "mean_absolute_difference_in_changes_between_members_as_percent_of_their_mean_size": 28.6}, "RPBE against r²SCAN+rVV10": {"on_each_member's_sign": {"agree": 2, "disagree": 0}, "on_each_pair's_order": {"agree": 1, "disagree": 0}, "mean_difference": 0.79, "mean_absolute_difference_as_percent_of_the_mean_size": 31.9, "mean_absolute_difference_in_changes_between_members_as_percent_of_their_mean_size": 28.6}}}]}